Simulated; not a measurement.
{"formula": "CuBe2GaS4", "space_group": "I-42m", "property": "dielectric response", "method": {"name": "r²SCAN perturbation theory, at 0 K", "program": "dft"}, "notes": ["Our six compounds of Cu had electronic permittivities 15 to 38% too high.", "The indices and the reflectance, at normal incidence, hold well below the gap and above the vibrations, and the polarisability is by Clausius and Mossotti's relation. A single permittivity is a mean over directions, and the single index and the reflectance follow from the mean electronic permittivity. The principal indices are listed lowest first, and the birefringence is their spread.", "Tensors have x along a and y in the plane of a and b, and a Born tensor is that of the atom at its site's listed position, with a row for each direction of the field.", "The listed frequencies are harmonic, at Γ and transverse, with each degenerate set given once. Stability away from Γ wasn't calculated.", "The static permittivity is for a cell that keeps its shape, so it leaves out any part from a piezoelectric strain.", "The remaining notes are on the crystal's structure and ground state.", "r²SCAN puts Cu's and Ag's filled d levels too high, so such a compound's gap is typically 0.6 to 1.1 eV too narrow, and can close."], "caution": "Some of these results are doubtful; see the notes after them.", "structure": {"cell": {"a": 5.076, "c": 10.202}, "sites": [["Cu", "2a", 0, 0, 0], ["Be", "4d", 0, 0.5, 0.25], ["Ga", "2b", 0, 0, 0.5], ["S", "8i", 0.2495, 0.2495, 0.1363]], "relaxed_in": "r²SCAN", "starting_structure": "a calculated one, made by putting other elements into a structure from the Materials Project or the Crystallography Open Database and relaxing it with the learned potential PET-OMat"}, "values": {"static_permittivity": 8.4, "electronic_permittivity": 5.99, "ionic_permittivity": 2.42, "refractive_index": 2.45, "principal_refractive_indices": [2.44, 2.44, 2.462], "birefringence": 0.022, "reflectance_below_the_gap": 0.176, "electronic_polarisability_Å3_per_formula_unit": 19.6, "static_permittivity_tensor": [[8.3, 0, 0], [0, 8.3, 0], [0, 0, 8.61]], "electronic_permittivity_tensor": [[5.95, 0, 0], [0, 5.95, 0], [0, 0, 6.06]], "born_charges_e": [{"site": "Cu", "mean": 0.43, "tensor": [[0.4, 0, 0], [0, 0.4, 0], [0, 0, 0.5]]}, {"site": "Be", "mean": 1.82, "tensor": [[1.83, -0.15, 0], [0.15, 1.83, 0], [0, 0, 1.78]]}, {"site": "Ga", "mean": 2.67, "tensor": [[2.63, 0, 0], [0, 2.63, 0], [0, 0, 2.75]]}, {"site": "S", "mean": -1.69, "tensor": [[-1.68, 0.21, 0.31], [0.21, -1.68, 0.31], [0.19, 0.19, -1.7]]}], "infrared_active_frequencies_cm-1": [126, 128, 173, 263, 288, 361, 402, 485, 512, 558], "permittivity_that_each_adds": [0.09, 0.0, 0.16, 0.32, 0.04, 0.26, 0.08, 1.06, 0.06, 0.36], "other_optical_frequencies_cm-1": [263, 310, 328, 366, 439], "highest_polar_longitudinal_frequency_cm-1": 609}, "ground_state": {"method": "r²SCAN", "program": "dft", "energy_above_hull_meV_per_atom": 27, "magnetic_order": "none"}, "notes_on_the_results": {"notes": ["The k-mesh may be coarse for the vibrations. It wasn't refined further, since a small error in their forces would change the static permittivity by under 4%.", "Of the 2.42 that the ions add to the mean permittivity, 1.06 comes from the vibration at 485 cm⁻¹ (kinetic energy 79% Be and 20% S), 0.36 from that at 558 cm⁻¹ (91% Be) and 0.32 from that at 263 cm⁻¹ (52% S, 26% Ga and 20% Cu). The lowest vibration that adds 0.1 or more is at 173 cm⁻¹ (46% Ga, 42% S and 11% Be), and adds 0.16. The polar vibrations' mean frequency, weighted by what each adds and taken over inverse squares, is 353 cm⁻¹. That leaves out those under 173 cm⁻¹, which together add only 0.09.", "The lowest optical vibration's kinetic energy is 56% Cu, 32% Ga and 11% S, and the highest one's 91% Be."], "on_the_method": {"known_error": "In our tests against measurements, in r²SCAN, electronic permittivities over 5, in transition metals' compounds, were typically 16% too high (12 crystals), and static ones under 20 in those compounds were 13% off (10, mostly measured at room temperature)."}}, "run_times": {"this_property": ["r²SCAN DFPT Γ-point phonons, permittivity and Born charges with their ground state (8 atoms, 128 k-points, 128-point k-mesh for the density and further k-points of its own for the field's response): 17 s on 16 vCPUs (AMD EPYC)."]}}